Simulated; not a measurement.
{"material": "amorphous Sc₀.₉Ca₀.₁O₁.₄₅ on 4H-SiC", "family": "amorphous insulators on GaN and silicon carbide", "design": {"channel": "4H-SiC", "host": "Sc", "guest": "Ca", "share": 0.1, "nitrogen": 0}, "what": "one periodic stack of amorphous Sc₀.₉Ca₀.₁O₁.₄₅ and 4H-SiC(0001), with two interfaces", "formula": "Ca4Sc36C120H24O70Si120", "method": "Quenched from the melt with the learned potential PET-MAD, and partly relaxed in r²SCAN with the channel's inner planes held. The barriers use this stack's line-up, HSE06 edges for the channel, and dielectric-dependent PBE0 edges for the vibrating glass. The channel is two mirrored halves, whose backs are capped with hydrogen and face each other across a gap.", "check_against_measurements": {"summary": "Barriers for holes were compared with 18 photoemission values from three groups, mostly of simple oxides on GaN. A change of insulator within one group's values was 0.63 eV off, against 1.03 eV for predicting no change, but among the metal oxides alone it was hardly better than predicting no change. Barriers for electrons failed the same check (1.6 eV off, no better than no change), and oxynitrides, the interface's own dipole and the other properties are unchecked.", "properties": {"barrier for holes": {"bar": "missed, with an error in a change of 0.63 eV, where 0.5 was allowed and predicting no change gives 1.03", "least_change_taken_as_resolved": "0.65 eV"}}, "failed": {"barrier for electrons": "an error in a change of 1.63 eV, against a bar of 0.50 and 1.60 for predicting no change"}}, "known_limit": "Against 12 measured cases on GaN and SiC, ten of this method's conduction edges were within about 0.8 eV, as often high as low. MgO's was about 3 eV too low, and that of an oxide of Al and Ti 1.5 eV too high. So a change in the barrier for electrons between insulators was no better than predicting none.", "caveats": ["By our own rule, a cell is partly crystallised if its cations' strongest Bragg peak is over half a perfect crystal's. Glassy ones have 0.15 to 0.4 of it, and some lie between.", "The hybrid's gaps of these glasses can miss those of real films by about 2 eV either way. Silica's is 9.9 eV against a measured 8.9 (Afanas'ev and Stesmans, 2000), and MgO's barriers on GaN are 2.3 eV for holes and 0.1 for electrons, against a measured 1.2 and 2.8 (Supardan and colleagues, 2019)."], "quench_ps": 13.8, "partly_crystallised": false, "strongest_bragg_peak_of_the_cations": 0.269, "barriers_ev": {"electrons": 0.547, "holes": 2.387}, "r2scan_gap_at_one_k_point_ev": 2.255, "largest_force_left_ev_angstrom": 0.058, "structure_from_learned_potential": {"lattice_angstrom": [[9.228, 5.328, 0.0], [-9.228, 5.328, 0.0], [0.0, 0.0, 46.183]], "sites_fractional": [["Si", 0.0024, 0.5037, 0.5944], ["Si", 0.1646, 0.8333, 0.5938], ["Si", 0.004, 0.0016, 0.5944], ["Si", 0.1697, 0.3369, 0.5944], ["Si", 0.3335, 0.671, 0.5933], ["Si", 0.3358, 0.1678, 0.5947], ["Si", 0.4971, 0.4957, 0.5922], ["Si", 0.6651, 0.8327, 0.5934], ["Si", 0.5006, 0.0071, 0.5946], ["Si", 0.6719, 0.3363, 0.5944], ["Si", 0.8294, 0.6674, 0.5919], ["Si", 0.8365, 0.17, 0.5945], ["C", 0.1661, 0.6684, 0.58], ["C", 0.3316, 0.0003, 0.5803], ["C", 0.1696, 0.1697, 0.5807], ["C", 0.3329, 0.5026, 0.5798], ["C", 0.5007, 0.8384, 0.5805], ["C", 0.5025, 0.331, 0.5799], ["C", 0.6637, 0.6664, 0.5789], ["C", 0.8354, 0.0014, 0.5812], ["C", 0.6698, 0.1693, 0.5804], ["C", 0.8357, 0.5022, 0.5801], ["C", 0.9992, 0.8344, 0.5798], ["C", 0.0022, 0.3367, 0.5806], ["Si", 0.1663, 0.6668, 0.539], ["Si", 0.333, 0.0, 0.5393], ["Si", 0.1673, 0.1673, 0.5394], ["Si", 0.3328, 0.5003, 0.539], ["Si", 0.5, 0.8345, 0.5393], ["Si", 0.5004, 0.3323, 0.5391], ["Si", 0.666, 0.6667, 0.5385], ["Si", 0.8338, 0.0004, 0.5395], ["Si", 0.6672, 0.1671, 0.5393], ["Si", 0.8337, 0.4999, 0.539], ["Si", 0.0, 0.8339, 0.5389], ["Si", 0.0004, 0.3341, 0.5393], ["C", 0.1667, 0.5, 0.5253], ["C", 0.3333, 0.8333, 0.5253], ["C", 0.1667, 1.0, 0.5253], ["C", 0.3333, 0.3333, 0.5253], ["C", 0.5, 0.6667, 0.5253], ["C", 0.5, 0.1667, 0.5253], ["C", 0.6667, 0.5, 0.5253], ["C", 0.8333, 0.8333, 0.5253], ["C", 0.6667, 1.0, 0.5253], ["C", 0.8333, 0.3333, 0.5253], ["C", 0.0, 0.6667, 0.5253], ["C", 0.0, 0.1667, 0.5253], ["Si", 0.1667, 0.5, 0.4843], ["Si", 0.3333, 0.8333, 0.4843], ["Si", 0.1667, 1.0, 0.4843], ["Si", 0.3333, 0.3333, 0.4843], ["Si", 0.5, 0.6667, 0.4843], ["Si", 0.5, 0.1667, 0.4843], ["Si", 0.6667, 0.5, 0.4843], ["Si", 0.8333, 0.8333, 0.4843], ["Si", 0.6667, 1.0, 0.4843], ["Si", 0.8333, 0.3333, 0.4843], ["Si", 0.0, 0.6667, 0.4843], ["Si", 0.0, 0.1667, 0.4843], ["C", 0.1667, 0.6667, 0.4707], ["C", 0.3333, 0.0, 0.4707], ["C", 0.1667, 0.1667, 0.4707], ["C", 0.3333, 0.5, 0.4707], ["C", 0.5, 0.8333, 0.4707], ["C", 0.5, 0.3333, 0.4707], ["C", 0.6667, 0.6667, 0.4707], ["C", 0.8333, 0.0, 0.4707], ["C", 0.6667, 0.1667, 0.4707], ["C", 0.8333, 0.5, 0.4707], ["C", 0.0, 0.8333, 0.4707], ["C", 0.0, 0.3333, 0.4707], ["Si", 0.1667, 0.6667, 0.4298], ["Si", 0.3333, 0.0, 0.4298], ["Si", 0.1667, 0.1667, 0.4298], ["Si", 0.3333, 0.5, 0.4298], ["Si", 0.5, 0.8333, 0.4298], ["Si", 0.5, 0.3333, 0.4298], ["Si", 0.6667, 0.6667, 0.4298], ["Si", 0.8333, 0.0, 0.4298], ["Si", 0.6667, 0.1667, 0.4298], ["Si", 0.8333, 0.5, 0.4298], ["Si", 0.0, 0.8333, 0.4298], ["Si", 0.0, 0.3333, 0.4298], ["C", 1.0, 0.5, 0.4163], ["C", 0.1667, 0.8333, 0.4163], ["C", 0.0, 0.0, 0.4163], ["C", 0.1667, 0.3333, 0.4163], ["C", 0.3333, 0.6667, 0.4163], ["C", 0.3333, 0.1667, 0.4163], ["C", 0.5, 0.5, 0.4163], ["C", 0.6667, 0.8333, 0.4163], ["C", 0.5, 1.0, 0.4163], ["C", 0.6667, 0.3333, 0.4163], ["C", 0.8333, 0.6667, 0.4163], ["C", 0.8333, 0.1667, 0.4163], ["Si", 1.0, 0.5, 0.3753], ["Si", 0.1667, 0.8333, 0.3753], ["Si", 0.0, 0.0, 0.3753], ["Si", 0.1667, 0.3333, 0.3753], ["Si", 0.3333, 0.6667, 0.3753], ["Si", 0.3333, 0.1667, 0.3753], ["Si", 0.5, 0.5, 0.3753], ["Si", 0.6667, 0.8333, 0.3753], ["Si", 0.5, 1.0, 0.3753], ["Si", 0.6667, 0.3333, 0.3753], ["Si", 0.8333, 0.6667, 0.3753], ["Si", 0.8333, 0.1667, 0.3753], ["C", 0.1667, 0.6667, 0.3616], ["C", 0.3333, 0.0, 0.3616], ["C", 0.1667, 0.1667, 0.3616], ["C", 0.3333, 0.5, 0.3616], ["C", 0.5, 0.8333, 0.3616], ["C", 0.5, 0.3333, 0.3616], ["C", 0.6667, 0.6667, 0.3616], ["C", 0.8333, 0.0, 0.3616], ["C", 0.6667, 0.1667, 0.3616], ["C", 0.8333, 0.5, 0.3616], ["C", 0.0, 0.8333, 0.3616], ["C", 0.0, 0.3333, 0.3616], ["H", 0.1667, 0.6667, 0.3385], ["H", 0.3333, 0.0, 0.3385], ["H", 0.1667, 0.1667, 0.3385], ["H", 0.3333, 0.5, 0.3385], ["H", 0.5, 0.8333, 0.3385], ["H", 0.5, 0.3333, 0.3385], ["H", 0.6667, 0.6667, 0.3385], ["H", 0.8333, 0.0, 0.3385], ["H", 0.6667, 0.1667, 0.3385], ["H", 0.8333, 0.5, 0.3385], ["H", 0.0, 0.8333, 0.3385], ["H", 0.0, 0.3333, 0.3385], ["Si", 0.9985, 0.5021, 0.9981], ["Si", 0.1647, 0.8332, 0.0004], ["Si", 0.9994, 0.0005, 0.9999], ["Si", 0.1726, 0.3356, 0.9989], ["Si", 0.3342, 0.6691, 0.998], ["Si", 0.3314, 0.1676, 0.002], ["Si", 0.4981, 0.5042, 0.0022], ["Si", 0.6678, 0.8387, 0.0004], ["Si", 0.5004, 0.003, 0.9995], ["Si", 0.6657, 0.334, 0.9999], ["Si", 0.8314, 0.6675, 0.0007], ["Si", 0.8319, 0.1703, 0.9994], ["C", 0.1654, 0.667, 0.0127], ["C", 0.3326, 0.9999, 0.0137], ["C", 0.1646, 0.1662, 0.014], ["C", 0.3327, 0.5033, 0.0144], ["C", 0.5001, 0.8366, 0.0129], ["C", 0.4999, 0.3355, 0.0138], ["C", 0.6674, 0.6707, 0.014], ["C", 0.8347, 0.0046, 0.0134], ["C", 0.6659, 0.1685, 0.0136], ["C", 0.8324, 0.5012, 0.0132], ["C", 0.9982, 0.8334, 0.0136], ["C", 0.0015, 0.3358, 0.0118], ["Si", 0.1664, 0.6662, 0.0539], ["Si", 0.3333, 0.9995, 0.0546], ["Si", 0.1659, 0.1666, 0.0546], ["Si", 0.3327, 0.5007, 0.0546], ["Si", 0.4997, 0.8338, 0.0541], ["Si", 0.5001, 0.3337, 0.0548], ["Si", 0.6669, 0.6676, 0.0548], ["Si", 0.8337, 0.0012, 0.0544], ["Si", 0.6666, 0.1668, 0.0545], ["Si", 0.8335, 0.5002, 0.0543], ["Si", 0.9997, 0.8332, 0.0546], ["Si", 0.0006, 0.3341, 0.0536], ["C", 0.1667, 0.5, 0.068], ["C", 0.3333, 0.8333, 0.068], ["C", 0.1667, 1.0, 0.068], ["C", 0.3333, 0.3333, 0.068], ["C", 0.5, 0.6667, 0.068], ["C", 0.5, 0.1667, 0.068], ["C", 0.6667, 0.5, 0.068], ["C", 0.8333, 0.8333, 0.068], ["C", 0.6667, 1.0, 0.068], ["C", 0.8333, 0.3333, 0.068], ["C", 0.0, 0.6667, 0.068], ["C", 0.0, 0.1667, 0.068], ["Si", 0.1667, 0.5, 0.109], ["Si", 0.3333, 0.8333, 0.109], ["Si", 0.1667, 1.0, 0.109], ["Si", 0.3333, 0.3333, 0.109], ["Si", 0.5, 0.6667, 0.109], ["Si", 0.5, 0.1667, 0.109], ["Si", 0.6667, 0.5, 0.109], ["Si", 0.8333, 0.8333, 0.109], ["Si", 0.6667, 1.0, 0.109], ["Si", 0.8333, 0.3333, 0.109], ["Si", 0.0, 0.6667, 0.109], ["Si", 0.0, 0.1667, 0.109], ["C", 0.1667, 0.6667, 0.1227], ["C", 0.3333, 0.0, 0.1227], ["C", 0.1667, 0.1667, 0.1227], ["C", 0.3333, 0.5, 0.1227], ["C", 0.5, 0.8333, 0.1227], ["C", 0.5, 0.3333, 0.1227], ["C", 0.6667, 0.6667, 0.1227], ["C", 0.8333, 0.0, 0.1227], ["C", 0.6667, 0.1667, 0.1227], ["C", 0.8333, 0.5, 0.1227], ["C", 0.0, 0.8333, 0.1227], ["C", 0.0, 0.3333, 0.1227], ["Si", 0.1667, 0.6667, 0.1636], ["Si", 0.3333, 0.0, 0.1636], ["Si", 0.1667, 0.1667, 0.1636], ["Si", 0.3333, 0.5, 0.1636], ["Si", 0.5, 0.8333, 0.1636], ["Si", 0.5, 0.3333, 0.1636], ["Si", 0.6667, 0.6667, 0.1636], ["Si", 0.8333, 0.0, 0.1636], ["Si", 0.6667, 0.1667, 0.1636], ["Si", 0.8333, 0.5, 0.1636], ["Si", 0.0, 0.8333, 0.1636], ["Si", 0.0, 0.3333, 0.1636], ["C", 1.0, 0.5, 0.1771], ["C", 0.1667, 0.8333, 0.1771], ["C", 0.0, 0.0, 0.1771], ["C", 0.1667, 0.3333, 0.1771], ["C", 0.3333, 0.6667, 0.1771], ["C", 0.3333, 0.1667, 0.1771], ["C", 0.5, 0.5, 0.1771], ["C", 0.6667, 0.8333, 0.1771], ["C", 0.5, 1.0, 0.1771], ["C", 0.6667, 0.3333, 0.1771], ["C", 0.8333, 0.6667, 0.1771], ["C", 0.8333, 0.1667, 0.1771], ["Si", 1.0, 0.5, 0.2181], ["Si", 0.1667, 0.8333, 0.2181], ["Si", 0.0, 0.0, 0.2181], ["Si", 0.1667, 0.3333, 0.2181], ["Si", 0.3333, 0.6667, 0.2181], ["Si", 0.3333, 0.1667, 0.2181], ["Si", 0.5, 0.5, 0.2181], ["Si", 0.6667, 0.8333, 0.2181], ["Si", 0.5, 1.0, 0.2181], ["Si", 0.6667, 0.3333, 0.2181], ["Si", 0.8333, 0.6667, 0.2181], ["Si", 0.8333, 0.1667, 0.2181], ["C", 0.1667, 0.6667, 0.2317], ["C", 0.3333, 0.0, 0.2317], ["C", 0.1667, 0.1667, 0.2317], ["C", 0.3333, 0.5, 0.2317], ["C", 0.5, 0.8333, 0.2317], ["C", 0.5, 0.3333, 0.2317], ["C", 0.6667, 0.6667, 0.2317], ["C", 0.8333, 0.0, 0.2317], ["C", 0.6667, 0.1667, 0.2317], ["C", 0.8333, 0.5, 0.2317], ["C", 0.0, 0.8333, 0.2317], ["C", 0.0, 0.3333, 0.2317], ["H", 0.1667, 0.6667, 0.2549], ["H", 0.3333, 0.0, 0.2549], ["H", 0.1667, 0.1667, 0.2549], ["H", 0.3333, 0.5, 0.2549], ["H", 0.5, 0.8333, 0.2549], ["H", 0.5, 0.3333, 0.2549], ["H", 0.6667, 0.6667, 0.2549], ["H", 0.8333, 0.0, 0.2549], ["H", 0.6667, 0.1667, 0.2549], ["H", 0.8333, 0.5, 0.2549], ["H", 0.0, 0.8333, 0.2549], ["H", 0.0, 0.3333, 0.2549], ["O", 0.3246, 0.676, 0.6287], ["Sc", 0.4424, 0.2412, 0.8248], ["O", 0.5002, 0.0255, 0.6297], ["Sc", 0.5219, 0.2059, 0.6585], ["O", 0.7994, 0.9256, 0.7372], ["Sc", 0.3208, 0.2527, 0.7045], ["O", 0.9439, 0.656, 0.9063], ["O", 0.7992, 0.242, 0.7917], ["O", 0.4985, 0.0164, 0.9636], ["O", 0.1283, 0.5052, 0.8871], ["O", 0.6736, 0.1759, 0.6817], ["O", 0.6606, 0.3896, 0.7433], ["Sc", 0.634, 0.6125, 0.8178], ["O", 0.5771, 0.5975, 0.7374], ["O", 0.3402, 0.1603, 0.6306], ["O", 0.2644, 0.3236, 0.9075], ["Sc", 0.811, 0.0346, 0.8766], ["Sc", 0.188, 0.9977, 0.6575], ["O", 0.3381, 0.1964, 0.746], ["O", 0.6123, 0.0899, 0.7452], ["O", 0.334, 0.6693, 0.9635], ["Sc", 0.9049, 0.8822, 0.7016], ["O", 0.4436, 0.619, 0.6733], ["O", 0.2323, 0.8709, 0.7445], ["O", 0.9, 0.7185, 0.7328], ["Sc", 0.7718, 0.7532, 0.7619], ["O", 0.8207, 0.8304, 0.9153], ["O", 0.0312, 0.3429, 0.677], ["Sc", 0.4015, 0.3433, 0.9389], ["O", 0.002, 0.8944, 0.7873], ["O", 0.504, 0.8676, 0.708], ["O", 0.8308, 0.0001, 0.6801], ["O", 0.0034, 0.512, 0.631], ["Sc", 0.7135, 0.5221, 0.7079], ["Sc", 0.4284, 0.996, 0.7223], ["Sc", 0.8456, 0.333, 0.6593], ["O", 0.3311, 0.1684, 0.9664], ["O", 0.1975, 0.3381, 0.9644], ["Sc", 0.2517, 0.1494, 0.888], ["O", 0.4708, 0.4133, 0.802], ["Ca", 0.7186, 0.0062, 0.7779], ["Sc", 0.8203, 0.491, 0.9364], ["O", 0.8159, 0.6638, 0.6275], ["O", 0.6791, 0.8434, 0.9649], ["O", 0.6857, 0.0194, 0.9113], ["O", 0.1472, 0.8266, 0.6296], ["Sc", 0.8453, 0.7426, 0.8761], ["O", 0.4538, 0.1864, 0.9155], ["Sc", 0.004, 0.8345, 0.9363], ["Sc", 0.6574, 0.6728, 0.9413], ["Sc", 0.7911, 0.3104, 0.7525], ["O", 0.0615, 0.8229, 0.6844], ["O", 0.6282, 0.2706, 0.8431], ["Sc", 0.5009, 0.4085, 0.7593], ["O", 0.8978, 0.2171, 0.8551], ["O", 0.4906, 0.4794, 0.6268], ["O", 0.9706, 0.1409, 0.9052], ["Ca", 0.5133, 0.8659, 0.6572], ["O", 0.0376, 0.8014, 0.8535], ["O", 0.7608, 0.697, 0.6832], ["O", 0.9906, 0.9879, 0.9641], ["O", 0.1601, 0.8435, 0.9647], ["Sc", 0.2008, 0.0106, 0.7693], ["O", 0.897, 0.2301, 0.7308], ["O", 0.1705, 0.9646, 0.9124], ["O", 0.1261, 0.113, 0.6855], ["O", 0.6551, 0.8178, 0.6287], ["Sc", 0.9984, 0.1526, 0.6562], ["O", 0.8162, 0.1634, 0.9635], ["Sc", 0.0701, 0.6919, 0.7191], ["O", 0.8385, 0.8925, 0.8514], ["O", 0.6888, 0.5676, 0.8583], ["Sc", 0.083, 0.4065, 0.7192], ["Sc", 0.0924, 0.3024, 0.8776], ["O", 0.9868, 0.5026, 0.9624], ["Sc", 0.6569, 0.1648, 0.9335], ["O", 0.8517, 0.1823, 0.6301], ["Ca", 0.1748, 0.496, 0.9364], ["Sc", 0.3294, 0.0139, 0.9418], ["Sc", 0.8233, 0.3175, 0.8307], ["Sc", 0.0489, 0.6217, 0.8701], ["O", 0.6557, 0.7813, 0.7945], ["O", 0.1228, 0.1427, 0.856], ["O", 0.4133, 0.2858, 0.8633], ["Sc", 0.4245, 0.6395, 0.7138], ["O", 0.9719, 0.526, 0.8331], ["O", 0.2682, 0.0597, 0.8098], ["O", 0.1692, 0.3409, 0.6302], ["O", 0.0231, 0.009, 0.6301], ["O", 0.207, 0.6138, 0.7006], ["Sc", 0.0476, 0.9639, 0.8303], ["Ca", 0.9814, 0.6447, 0.7899], ["Sc", 0.8454, 0.0213, 0.939], ["O", 0.6873, 0.3379, 0.6303], ["O", 0.884, 0.5139, 0.6862], ["Sc", 0.9641, 0.6673, 0.6536], ["O", 0.7583, 0.5947, 0.7903], ["O", 0.3609, 0.0716, 0.6876], ["Sc", 0.2253, 0.5175, 0.6572], ["O", 0.0005, 0.5154, 0.7473], ["O", 0.5247, 0.3711, 0.6866], ["O", 0.6155, 0.4956, 0.9184], ["O", 0.7573, 0.3375, 0.9069], ["Sc", 0.6081, 0.369, 0.8818], ["O", 0.6707, 0.3321, 0.9643], ["Sc", 0.7356, 0.0536, 0.7109], ["O", 0.5028, 0.5136, 0.9667], ["O", 0.8266, 0.6661, 0.9638], ["O", 0.2789, 0.4127, 0.7214], ["Sc", 0.6238, 0.6398, 0.6501]]}, "structure_after_r2scan": {"lattice_angstrom": [[9.228, 5.328, 0.0], [-9.228, 5.328, 0.0], [0.0, 0.0, 46.183]], "sites_fractional": [["Si", 0.0014, 0.501, 0.5941], ["Si", 0.1636, 0.8301, 0.5933], ["Si", 0.0041, 0.999, 0.5939], ["Si", 0.1692, 0.3343, 0.594], ["Si", 0.3327, 0.6679, 0.5933], ["Si", 0.3358, 0.1658, 0.5946], ["Si", 0.4973, 0.4943, 0.5922], ["Si", 0.665, 0.8308, 0.5932], ["Si", 0.5, 0.0039, 0.5943], ["Si", 0.6718, 0.334, 0.5943], ["Si", 0.8296, 0.6654, 0.5915], ["Si", 0.8365, 0.1672, 0.5943], ["C", 0.166, 0.6659, 0.5799], ["C", 0.3312, 0.9981, 0.5803], ["C", 0.1696, 0.1677, 0.5806], ["C", 0.333, 0.5005, 0.5797], ["C", 0.5, 0.8357, 0.5805], ["C", 0.5024, 0.3296, 0.5801], ["C", 0.6637, 0.6647, 0.5788], ["C", 0.8352, 0.9991, 0.5811], ["C", 0.6695, 0.167, 0.5805], ["C", 0.8351, 0.5001, 0.5799], ["C", 0.999, 0.8322, 0.5795], ["C", 0.0017, 0.3344, 0.5805], ["Si", 0.1662, 0.6663, 0.539], ["Si", 0.3328, 0.9996, 0.5393], ["Si", 0.1675, 0.167, 0.5393], ["Si", 0.3329, 0.5, 0.5389], ["Si", 0.4998, 0.8339, 0.5393], ["Si", 0.5004, 0.332, 0.5391], ["Si", 0.6659, 0.6663, 0.5385], ["Si", 0.8337, 0.9999, 0.5394], ["Si", 0.6672, 0.1667, 0.5393], ["Si", 0.8336, 0.4995, 0.5389], ["Si", 0.9999, 0.8335, 0.5388], ["Si", 0.0003, 0.3338, 0.5393], ["C", 0.1667, 0.5, 0.5253], ["C", 0.3333, 0.8333, 0.5253], ["C", 0.1667, 1.0, 0.5253], ["C", 0.3333, 0.3333, 0.5253], ["C", 0.5, 0.6667, 0.5253], ["C", 0.5, 0.1667, 0.5253], ["C", 0.6667, 0.5, 0.5253], ["C", 0.8333, 0.8333, 0.5253], ["C", 0.6667, 1.0, 0.5253], ["C", 0.8333, 0.3333, 0.5253], ["C", 0.0, 0.6667, 0.5253], ["C", 0.0, 0.1667, 0.5253], ["Si", 0.1667, 0.5, 0.4843], ["Si", 0.3333, 0.8333, 0.4843], ["Si", 0.1667, 1.0, 0.4843], ["Si", 0.3333, 0.3333, 0.4843], ["Si", 0.5, 0.6667, 0.4843], ["Si", 0.5, 0.1667, 0.4843], ["Si", 0.6667, 0.5, 0.4843], ["Si", 0.8333, 0.8333, 0.4843], ["Si", 0.6667, 1.0, 0.4843], ["Si", 0.8333, 0.3333, 0.4843], ["Si", 0.0, 0.6667, 0.4843], ["Si", 0.0, 0.1667, 0.4843], ["C", 0.1667, 0.6667, 0.4707], ["C", 0.3333, 0.0, 0.4707], ["C", 0.1667, 0.1667, 0.4707], ["C", 0.3333, 0.5, 0.4707], ["C", 0.5, 0.8333, 0.4707], ["C", 0.5, 0.3333, 0.4707], ["C", 0.6667, 0.6667, 0.4707], ["C", 0.8333, 0.0, 0.4707], ["C", 0.6667, 0.1667, 0.4707], ["C", 0.8333, 0.5, 0.4707], ["C", 0.0, 0.8333, 0.4707], ["C", 0.0, 0.3333, 0.4707], ["Si", 0.1667, 0.6667, 0.4298], ["Si", 0.3333, 0.0, 0.4298], ["Si", 0.1667, 0.1667, 0.4298], ["Si", 0.3333, 0.5, 0.4298], ["Si", 0.5, 0.8333, 0.4298], ["Si", 0.5, 0.3333, 0.4298], ["Si", 0.6667, 0.6667, 0.4298], ["Si", 0.8333, 0.0, 0.4298], ["Si", 0.6667, 0.1667, 0.4298], ["Si", 0.8333, 0.5, 0.4298], ["Si", 0.0, 0.8333, 0.4298], ["Si", 0.0, 0.3333, 0.4298], ["C", 1.0, 0.5, 0.4163], ["C", 0.1667, 0.8333, 0.4163], ["C", 0.0, 0.0, 0.4163], ["C", 0.1667, 0.3333, 0.4163], ["C", 0.3333, 0.6667, 0.4163], ["C", 0.3333, 0.1667, 0.4163], ["C", 0.5, 0.5, 0.4163], ["C", 0.6667, 0.8333, 0.4163], ["C", 0.5, 1.0, 0.4163], ["C", 0.6667, 0.3333, 0.4163], ["C", 0.8333, 0.6667, 0.4163], ["C", 0.8333, 0.1667, 0.4163], ["Si", 1.0, 0.5, 0.3753], ["Si", 0.1667, 0.8333, 0.3753], ["Si", 0.0, 0.0, 0.3753], ["Si", 0.1667, 0.3333, 0.3753], ["Si", 0.3333, 0.6667, 0.3753], ["Si", 0.3333, 0.1667, 0.3753], ["Si", 0.5, 0.5, 0.3753], ["Si", 0.6667, 0.8333, 0.3753], ["Si", 0.5, 1.0, 0.3753], ["Si", 0.6667, 0.3333, 0.3753], ["Si", 0.8333, 0.6667, 0.3753], ["Si", 0.8333, 0.1667, 0.3753], ["C", 0.1667, 0.6667, 0.3616], ["C", 0.3333, 0.0, 0.3616], ["C", 0.1667, 0.1667, 0.3616], ["C", 0.3333, 0.5, 0.3616], ["C", 0.5, 0.8333, 0.3616], ["C", 0.5, 0.3333, 0.3616], ["C", 0.6667, 0.6667, 0.3616], ["C", 0.8333, 0.0, 0.3616], ["C", 0.6667, 0.1667, 0.3616], ["C", 0.8333, 0.5, 0.3616], ["C", 0.0, 0.8333, 0.3616], ["C", 0.0, 0.3333, 0.3616], ["H", 0.1667, 0.6667, 0.3385], ["H", 0.3333, 0.0, 0.3385], ["H", 0.1667, 0.1667, 0.3385], ["H", 0.3333, 0.5, 0.3385], ["H", 0.5, 0.8333, 0.3385], ["H", 0.5, 0.3333, 0.3385], ["H", 0.6667, 0.6667, 0.3385], ["H", 0.8333, 0.0, 0.3385], ["H", 0.6667, 0.1667, 0.3385], ["H", 0.8333, 0.5, 0.3385], ["H", 0.0, 0.8333, 0.3385], ["H", 0.0, 0.3333, 0.3385], ["Si", 0.9985, 0.5001, 0.9986], ["Si", 0.1646, 0.8311, 0.0006], ["Si", 0.0, 0.9987, 0.9999], ["Si", 0.1696, 0.3329, 0.9988], ["Si", 0.3334, 0.6672, 0.998], ["Si", 0.3311, 0.1662, 0.0015], ["Si", 0.497, 0.5015, 0.0015], ["Si", 0.6672, 0.836, 0.0], ["Si", 0.501, 0.0007, 0.9996], ["Si", 0.665, 0.332, 0.9997], ["Si", 0.8316, 0.6655, 0.0006], ["Si", 0.8319, 0.1688, 0.9995], ["C", 0.1654, 0.6655, 0.0129], ["C", 0.3329, 0.9989, 0.0134], ["C", 0.1648, 0.1648, 0.0137], ["C", 0.3322, 0.5011, 0.0139], ["C", 0.5002, 0.8344, 0.0128], ["C", 0.4994, 0.3339, 0.0135], ["C", 0.6667, 0.6681, 0.0136], ["C", 0.8344, 0.0024, 0.0131], ["C", 0.6658, 0.1671, 0.0135], ["C", 0.8318, 0.4993, 0.013], ["C", 0.9981, 0.8317, 0.0136], ["C", 0.0003, 0.3341, 0.0122], ["Si", 0.1664, 0.6659, 0.054], ["Si", 0.3333, 0.9994, 0.0545], ["Si", 0.166, 0.1663, 0.0545], ["Si", 0.3327, 0.5003, 0.0543], ["Si", 0.4998, 0.8333, 0.054], ["Si", 0.4999, 0.3334, 0.0546], ["Si", 0.6666, 0.6671, 0.0546], ["Si", 0.8337, 0.0008, 0.0543], ["Si", 0.6665, 0.1666, 0.0544], ["Si", 0.8332, 0.4998, 0.0543], ["Si", 0.9995, 0.8328, 0.0546], ["Si", 0.0003, 0.3336, 0.0537], ["C", 0.1667, 0.5, 0.068], ["C", 0.3333, 0.8333, 0.068], ["C", 0.1667, 1.0, 0.068], ["C", 0.3333, 0.3333, 0.068], ["C", 0.5, 0.6667, 0.068], ["C", 0.5, 0.1667, 0.068], ["C", 0.6667, 0.5, 0.068], ["C", 0.8333, 0.8333, 0.068], ["C", 0.6667, 1.0, 0.068], ["C", 0.8333, 0.3333, 0.068], ["C", 0.0, 0.6667, 0.068], ["C", 0.0, 0.1667, 0.068], ["Si", 0.1667, 0.5, 0.109], ["Si", 0.3333, 0.8333, 0.109], ["Si", 0.1667, 1.0, 0.109], ["Si", 0.3333, 0.3333, 0.109], ["Si", 0.5, 0.6667, 0.109], ["Si", 0.5, 0.1667, 0.109], ["Si", 0.6667, 0.5, 0.109], ["Si", 0.8333, 0.8333, 0.109], ["Si", 0.6667, 1.0, 0.109], ["Si", 0.8333, 0.3333, 0.109], ["Si", 0.0, 0.6667, 0.109], ["Si", 0.0, 0.1667, 0.109], ["C", 0.1667, 0.6667, 0.1227], ["C", 0.3333, 0.0, 0.1227], ["C", 0.1667, 0.1667, 0.1227], ["C", 0.3333, 0.5, 0.1227], ["C", 0.5, 0.8333, 0.1227], ["C", 0.5, 0.3333, 0.1227], ["C", 0.6667, 0.6667, 0.1227], ["C", 0.8333, 0.0, 0.1227], ["C", 0.6667, 0.1667, 0.1227], ["C", 0.8333, 0.5, 0.1227], ["C", 0.0, 0.8333, 0.1227], ["C", 0.0, 0.3333, 0.1227], ["Si", 0.1667, 0.6667, 0.1636], ["Si", 0.3333, 0.0, 0.1636], ["Si", 0.1667, 0.1667, 0.1636], ["Si", 0.3333, 0.5, 0.1636], ["Si", 0.5, 0.8333, 0.1636], ["Si", 0.5, 0.3333, 0.1636], ["Si", 0.6667, 0.6667, 0.1636], ["Si", 0.8333, 0.0, 0.1636], ["Si", 0.6667, 0.1667, 0.1636], ["Si", 0.8333, 0.5, 0.1636], ["Si", 0.0, 0.8333, 0.1636], ["Si", 0.0, 0.3333, 0.1636], ["C", 1.0, 0.5, 0.1771], ["C", 0.1667, 0.8333, 0.1771], ["C", 0.0, 0.0, 0.1771], ["C", 0.1667, 0.3333, 0.1771], ["C", 0.3333, 0.6667, 0.1771], ["C", 0.3333, 0.1667, 0.1771], ["C", 0.5, 0.5, 0.1771], ["C", 0.6667, 0.8333, 0.1771], ["C", 0.5, 1.0, 0.1771], ["C", 0.6667, 0.3333, 0.1771], ["C", 0.8333, 0.6667, 0.1771], ["C", 0.8333, 0.1667, 0.1771], ["Si", 1.0, 0.5, 0.2181], ["Si", 0.1667, 0.8333, 0.2181], ["Si", 0.0, 0.0, 0.2181], ["Si", 0.1667, 0.3333, 0.2181], ["Si", 0.3333, 0.6667, 0.2181], ["Si", 0.3333, 0.1667, 0.2181], ["Si", 0.5, 0.5, 0.2181], ["Si", 0.6667, 0.8333, 0.2181], ["Si", 0.5, 1.0, 0.2181], ["Si", 0.6667, 0.3333, 0.2181], ["Si", 0.8333, 0.6667, 0.2181], ["Si", 0.8333, 0.1667, 0.2181], ["C", 0.1667, 0.6667, 0.2317], ["C", 0.3333, 0.0, 0.2317], ["C", 0.1667, 0.1667, 0.2317], ["C", 0.3333, 0.5, 0.2317], ["C", 0.5, 0.8333, 0.2317], ["C", 0.5, 0.3333, 0.2317], ["C", 0.6667, 0.6667, 0.2317], ["C", 0.8333, 0.0, 0.2317], ["C", 0.6667, 0.1667, 0.2317], ["C", 0.8333, 0.5, 0.2317], ["C", 0.0, 0.8333, 0.2317], ["C", 0.0, 0.3333, 0.2317], ["H", 0.1667, 0.6667, 0.2549], ["H", 0.3333, 0.0, 0.2549], ["H", 0.1667, 0.1667, 0.2549], ["H", 0.3333, 0.5, 0.2549], ["H", 0.5, 0.8333, 0.2549], ["H", 0.5, 0.3333, 0.2549], ["H", 0.6667, 0.6667, 0.2549], ["H", 0.8333, 0.0, 0.2549], ["H", 0.6667, 0.1667, 0.2549], ["H", 0.8333, 0.5, 0.2549], ["H", 0.0, 0.8333, 0.2549], ["H", 0.0, 0.3333, 0.2549], ["O", 0.3244, 0.6698, 0.6288], ["Sc", 0.4606, 0.2299, 0.8231], ["O", 0.4995, 0.0191, 0.6296], ["Sc", 0.525, 0.1965, 0.6578], ["O", 0.8052, 0.9168, 0.7372], ["Sc", 0.3229, 0.238, 0.7035], ["O", 0.9516, 0.6509, 0.9065], ["O", 0.8097, 0.2289, 0.7912], ["O", 0.502, 0.0123, 0.9636], ["O", 0.1359, 0.4946, 0.8873], ["O", 0.6774, 0.1663, 0.6811], ["O", 0.6614, 0.382, 0.744], ["Sc", 0.6493, 0.6009, 0.8172], ["O", 0.5871, 0.5918, 0.7365], ["O", 0.3418, 0.1569, 0.6305], ["O", 0.2798, 0.312, 0.9066], ["Sc", 0.8213, 0.0232, 0.8776], ["Sc", 0.1891, 0.9903, 0.6564], ["O", 0.3423, 0.1778, 0.7446], ["O", 0.6156, 0.081, 0.7454], ["O", 0.3324, 0.6678, 0.9634], ["Sc", 0.9103, 0.875, 0.7016], ["O", 0.4476, 0.6121, 0.6737], ["O", 0.2369, 0.8576, 0.7447], ["O", 0.9056, 0.7097, 0.7322], ["Sc", 0.7885, 0.7484, 0.7626], ["O", 0.8242, 0.8269, 0.9145], ["O", 0.0363, 0.3371, 0.6771], ["Sc", 0.4216, 0.3378, 0.9377], ["O", 0.0103, 0.8971, 0.7866], ["O", 0.5059, 0.8594, 0.708], ["O", 0.8339, 0.9907, 0.6802], ["O", 0.0001, 0.507, 0.6307], ["Sc", 0.7156, 0.5151, 0.7083], ["Sc", 0.4305, 0.9888, 0.7225], ["Sc", 0.8502, 0.3288, 0.659], ["O", 0.3337, 0.1651, 0.9657], ["O", 0.1828, 0.3312, 0.9643], ["Sc", 0.2678, 0.139, 0.8874], ["O", 0.489, 0.4033, 0.8001], ["Ca", 0.7241, 0.9935, 0.7776], ["Sc", 0.8241, 0.488, 0.937], ["O", 0.8166, 0.6609, 0.627], ["O", 0.6801, 0.8388, 0.9644], ["O", 0.693, 0.0174, 0.9109], ["O", 0.1442, 0.8197, 0.6291], ["Sc", 0.8557, 0.7347, 0.8764], ["O", 0.4637, 0.1761, 0.9152], ["Sc", 0.0082, 0.8328, 0.9365], ["Sc", 0.6608, 0.6695, 0.941], ["Sc", 0.793, 0.3006, 0.7528], ["O", 0.0676, 0.8159, 0.6844], ["O", 0.6461, 0.2636, 0.8423], ["Sc", 0.4927, 0.3966, 0.7569], ["O", 0.9111, 0.2035, 0.8552], ["O", 0.4922, 0.4804, 0.6268], ["O", 0.9787, 0.133, 0.9061], ["Ca", 0.5107, 0.8594, 0.657], ["O", 0.0455, 0.788, 0.8527], ["O", 0.7708, 0.6891, 0.6822], ["O", 0.9925, 0.9837, 0.9641], ["O", 0.1606, 0.8395, 0.9648], ["Sc", 0.2091, 0.0004, 0.7694], ["O", 0.8986, 0.222, 0.7301], ["O", 0.1774, 0.9552, 0.9121], ["O", 0.1281, 0.105, 0.6847], ["O", 0.6545, 0.8155, 0.6286], ["Sc", 0.9989, 0.1457, 0.6558], ["O", 0.817, 0.1616, 0.9635], ["Sc", 0.0733, 0.6801, 0.7187], ["O", 0.8493, 0.8836, 0.8512], ["O", 0.7036, 0.5585, 0.8578], ["Sc", 0.0893, 0.3954, 0.7199], ["Sc", 0.1039, 0.2909, 0.8789], ["O", 0.9874, 0.4998, 0.9628], ["Sc", 0.6594, 0.1602, 0.9334], ["O", 0.8533, 0.1772, 0.6299], ["Ca", 0.1728, 0.4931, 0.9374], ["Sc", 0.3319, 0.0056, 0.9427], ["Sc", 0.8396, 0.3045, 0.8303], ["Sc", 0.0519, 0.6069, 0.8706], ["O", 0.6624, 0.7671, 0.7942], ["O", 0.1343, 0.1317, 0.8563], ["O", 0.4277, 0.2722, 0.8615], ["Sc", 0.4303, 0.6322, 0.7141], ["O", 0.9875, 0.5132, 0.8328], ["O", 0.2834, 0.0468, 0.8092], ["O", 0.1693, 0.3362, 0.6298], ["O", 0.0241, 0.0046, 0.6296], ["O", 0.2129, 0.6008, 0.7014], ["Sc", 0.0542, 0.9538, 0.8306], ["Ca", 0.0032, 0.6363, 0.7908], ["Sc", 0.8491, 0.0197, 0.9399], ["O", 0.6881, 0.3338, 0.6303], ["O", 0.8884, 0.5069, 0.6866], ["Sc", 0.9608, 0.661, 0.6538], ["O", 0.7876, 0.5991, 0.7916], ["O", 0.3628, 0.0605, 0.6868], ["Sc", 0.2313, 0.5101, 0.6571], ["O", 0.0055, 0.5046, 0.7474], ["O", 0.5273, 0.3602, 0.6872], ["O", 0.6238, 0.4929, 0.9172], ["O", 0.767, 0.3354, 0.9071], ["Sc", 0.6218, 0.3631, 0.8805], ["O", 0.6671, 0.3296, 0.9638], ["Sc", 0.7367, 0.0437, 0.7106], ["O", 0.5033, 0.5084, 0.9657], ["O", 0.828, 0.6635, 0.9635], ["O", 0.2898, 0.4018, 0.7237], ["Sc", 0.6297, 0.6399, 0.6496]]}, "definitions": "The barrier for holes is the channel's valence edge less the insulator's, and that for electrons is the insulator's conduction edge less the channel's. By our own rule, the glass's valence edge passes over one filled level for every 20 anions, which in oxides usually puts it 0.2 to 0.7 eV under the highest, and with nitrogen can put it further. Its conduction edge passes over up to as many empty levels that are spread over fewer than ten atoms.", "run_times": ["r²SCAN and HSE06 on the channel's crystal (8 atoms): 8 s on 16 vCPUs (Intel Xeon).", "melt, quench and vibrations of the glass with PET-MAD, 6 runs (108 atoms): 1,963 to 2,852 s each on 4 vCPUs (AMD EPYC).", "r²SCAN relaxation of the glass in the DFT code, 6 runs (108 atoms): 158 to 622 s each on 16 vCPUs (AMD EPYC, Intel Xeon).", "levels of the glass in the DFT code, once with HSE06 and twice with dielectric-dependent PBE0, 6 runs (108 atoms): 505 to 975 s each on 16 vCPUs (AMD EPYC, Intel Xeon).", "melt and quench of the insulator on the channel with PET-MAD, 10 runs (278 atoms): 861 to 1,828 s each on 16 vCPUs (AMD EPYC, Intel Xeon).", "r²SCAN relaxation of the stack in the DFT code, 10 runs (374 atoms): 223 to 582 s each on 16 vCPUs (Intel Xeon)."]}